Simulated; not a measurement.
{"formula": "ReB2", "space_group": "P6_3/mmc", "property": "sound speeds, the Debye temperature, and rough estimates of the thermal conductivity", "method": {"name": "Christoffel's equation for sound, starting from the crystal as relaxed in rVV10", "program": "VASP 6.6.1", "run_in": "rVV10", "by_quantity": ["Debye temperature, longitudinal speed of sound, transverse speed of sound: rVV10, from the elastic constants"], "in_general": "The elastic constants, from strained cells in the ground state's own method, give the speeds and the Debye temperature. Cahill's model gives the conductivity of a glass, and Slack's formula a rough one for the crystal, with no scattering calculated and the anharmonicity guessed from Poisson's ratio. In our test on 51 measured crystals, with r²SCAN's elastic constants, Slack's was typically off by a factor of 2.6, either way. The ground state's own program gives the stresses. Our own scripts fit the elastic constants to them, and apply the published formulas."}, "values": {"longitudinal_sound_speed_of_a_polycrystal_in_km/s": 7.46, "shear_sound_speed_of_a_polycrystal_in_km/s": 4.67, "Debye_mean_of_the_sound_speeds_in_km/s": 5.11, "highest_sound_speed_in_any_direction_in_km/s": 8.96, "lowest_sound_speed_in_any_direction_in_km/s": 4.42, "acoustic_impedance_of_a_polycrystal_in_MRayl": 92.2, "Debye_temperature_from_the_elastic_constants_in_K": 723, "least_lattice_thermal_conductivity_at_300_K_by_Cahill's_model_in_W/(m_K)": 1.57, "lattice_thermal_conductivity_at_300_K_by_Slack's_formula_in_W/(m_K)": null}, "structure": {"cell": {"a": 2.925, "c": 7.542}, "sites": [["Re", "2c", "1/3", "2/3", 0.25], ["B", "4f", "1/3", "2/3", 0.5468]], "relaxed_in": "rVV10", "starting_structure": "a measured one from the Crystallography Open Database"}, "notes_on_the_results": {"notes": ["Sound, from the elastic constants by VASP's rVV10: in a polycrystal 7.46 km/s lengthwise and 4.67 in shear, from a bulk modulus of 329 GPa, a shear modulus of 269 GPa and a density of 12.35 g/cm³. Its acoustic impedance is 92.2 MRayl.", "The three waves' speeds in km/s are 7.14, 4.52 and 4.42 along a; 8.96, 4.52 and 4.52 along c. Over all directions they range from 4.42 to 8.96.", "Debye temperature: 723 K, from a mean speed of 5.11 km/s, which is over the single crystal's directions and weights the slowest waves most.", "Cahill's model gives 1.57 W/(m K) at 300 K for the conductivity that its lattice would have as a glass, which is roughly the least that it could have.", "In rVV10 it is a metal, whose electrons carry and scatter heat, so Slack's estimate is left out."]}, "run_times": {"this_calculation": ["The learned potential PET-OMat, finite-difference Hessian to precondition DFT's relaxation, 4 runs (6 atoms): 9 to 10 s each on 4 vCPUs (AMD EPYC), summing to 37 s.", "VASP, rVV10 relaxation in a fixed cell for the elastic constants, 4 runs (6 atoms, 4,761 k-points, 3 steps): 2.2 to 12 min each on 16 vCPUs, summing to 27 min.", "Together these used 7.1 vCPU-hours."]}}